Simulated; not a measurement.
{"formula": "Rb3CeBr6", "space_group": "P2_1/c", "property": "band gap", "method": {"name": "HSE06, without phonons or spin–orbit coupling", "program": "dft", "known_error": "We have no test on such magnets, and in our tests on 44 magnetic insulators of 3d metals HSE06 missed the measured gap by 0.7 eV on average."}, "notes": ["Coordinates of k are in the reciprocal axes of the conventional cell.", "The remaining notes are on the crystal's structure and ground state.", "r²SCAN+U can choose the wrong magnetic order, or give one to a crystal that really has none."], "caution": "The crystal's structure or ground state is in some doubt; see the notes after the results.", "structure": {"cell": {"a": 8.083, "b": 8.772, "c": 13.874, "beta": 123.23}, "sites": [["Rb", "2a", 0, 0, 0], ["Rb", "4e", 0.2096, 0.0811, 0.7424], ["Ce", "2d", 0.5, 0, 0.5], ["Br", "4e", 0.1517, 0.1746, 0.4454], ["Br", "4e", 0.2585, 0.7215, 0.4223], ["Br", "4e", 0.4032, 0.0597, 0.2677]], "relaxed_in": "r²SCAN+U (U = 1 eV on Ce)", "starting_structure": "a calculated one from the Alexandria database"}, "values": {"band_gap_eV": 4.85, "gap_type": "direct", "valence_top_at": "zone-boundary point k = (0.5, 0, 0)", "conduction_bottom_at": "zone-boundary point k = (0.5, 0, 0)", "least_direct_gap_eV": 4.85, "sizes_of_the_largest_moments_within_atomic_spheres_μB": {"Ce": 0.99}}, "ground_state": {"method": "r²SCAN+U", "program": "dft", "energy_above_hull_meV_per_atom": 18, "band_gap_eV": 2.15, "magnetic_order": "ferromagnetic", "kind_of_order_is_decided_in_this_method": false}, "notes_on_the_results": {"notes": ["Both edges belong to the majority spin.", "The valence bands are as high at Γ, to within 0.01 eV.", "The remaining notes are on the crystal's structure and ground state.", "The magnetic order is undecided, since the lowest states are too close to rank with confidence. The spins lie 8.1 Å or more apart and hardly couple, so they would be paramagnetic at all but the lowest temperatures."]}, "run_times": {"this_property": ["HSE06 single point with band energies (20 atoms, 12 k-points, bands at 7 k-points, spin-polarised): 22 min on 32 vCPUs (Intel Xeon)."]}}